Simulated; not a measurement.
{"formula": "ZnGa5Al", "space_group": "P4/mmm", "property": "electric field gradients and quadrupole couplings", "method": {"name": "r²SCAN", "program": "dft", "known_error": "In our tests on 74 crystals, 83 quadrupole couplings of various elements lay typically 10% from the measured ones, and within 25% four times in five, though small ones can be far off."}, "caution": "Some of these results are doubtful; see the notes after them.", "structure": {"cell": {"a": 3.965, "c": 7.849}, "sites": [["Zn", "1a", 0, 0, 0], ["Ga", "1d", 0.5, 0.5, 0.5], ["Ga", "4i", 0, 0.5, 0.2284], ["Al", "1b", 0, 0, 0.5]], "relaxed_in": "r²SCAN", "starting_structure": "a calculated one from the Alexandria database"}, "values": {"sites": null}, "ground_state": {"method": "r²SCAN", "program": "dft", "energy_above_hull_meV_per_atom": 118, "magnetic_order": "none"}, "notes_on_the_results": {"notes": ["The gradients are for atoms at rest. Vzz is the tensor's principal value of largest size, in 10²¹ V/m², and η its asymmetry. C_Q is the size of eQVzz/h, for ²⁷Al, which has spin 5/2 and Q = +146.6 mb (Stone, IAEA, INDC(NDS)-0833, 2021). A site's number counts its element's sites in the structure's order. None is given as a value, since a gradient at Al didn't settle.", "The gradient at Al didn't settle, since its Vzz of about −0.12 changes by 0.06 on a coarser mesh of k-points.", "Vzz at other sites: Zn −1.35, Ga1 +2.95, Ga2 −2.69.", "At another element's site that isn't called unsure, a coarser mesh of k-points may change the gradient by up to a quarter, or by 0.04 × 10²¹ V/m² where it is small."]}, "run_times": {"this_property": ["r²SCAN single point with electric field gradients (7 atoms, 3,150 k-points): 12 s on 16 vCPUs (AMD EPYC).", "r²SCAN single point with electric field gradients (7 atoms, 1,536 k-points): 23 s on 4 vCPUs (AMD EPYC).", "Together these used 4.7 vCPU-minutes."]}}